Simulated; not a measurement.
{"formula": "Tl2PbZrSe4", "space_group": "C2/c", "property": "band gap", "method": {"name": "HSE06, without phonons or spin–orbit coupling, but for the values that name the coupling", "program": "dft", "known_error": "In our tests on 56 compounds of Tl, Pb or Bi, HSE06 without spin–orbit coupling missed the measured gap by 0.5 eV on average, and was usually too wide."}, "notes": ["The change that spin–orbit coupling makes to the gap is from HSE06 made self-consistent with it.", "In our tests on 16 gaps under 4 eV, HSE06 with the coupling was 0.2 eV narrower than measured on average, and it can be 1 eV narrower in an ionic crystal.", "Coordinates of k are in the reciprocal axes of the conventional cell."], "structure": {"cell": {"a": 15.899, "b": 8.495, "c": 7.043, "beta": 109.03}, "sites": [["Tl", "8f", 0.2482, 0.1259, 0.2304], ["Pb", "4e", 0, 0.8774, 0.25], ["Zr", "4e", 0, 0.3761, 0.25], ["Se", "8f", 0.1002, 0.3954, 0.0032], ["Se", "8f", 0.1091, 0.1554, 0.4685]], "relaxed_in": "r²SCAN+rVV10", "starting_structure": "a measured one from the Crystallography Open Database"}, "values": {"band_gap_eV": 1.08, "gap_type": "indirect", "valence_top_at": "zone-boundary point k = (1, 0, 0)", "conduction_bottom_at": "Γ", "least_direct_gap_eV": 1.74, "least_direct_gap_at": "zone-boundary point k = (1, 0, 0)", "band_gap_with_spin_orbit_eV": 0.81, "least_direct_gap_with_spin_orbit_eV": 1.63}, "ground_state": {"method": "r²SCAN+rVV10", "program": "dft", "energy_above_hull_meV_per_atom": 0, "band_gap_eV": 0.86, "band_gap_with_spin_orbit_eV": 0.59, "magnetic_order": "none"}, "run_times": {"this_property": ["HSE06 single point with band energies (16 atoms, 48 k-points, bands at 4 k-points): 3.8 min on 32 vCPUs (Intel Xeon).", "HSE06 single point (16 atoms, 8 k-points): 56 s on 16 vCPUs (AMD EPYC).", "HSE06+SOC single point (16 atoms, 8 k-points): 10 min on 16 vCPUs (AMD EPYC).", "Together these used 5.0 vCPU-hours."]}}